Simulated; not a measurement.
{"formula": "Nb8Ir", "space_group": "Fmmm", "property": "optical response and colour of a metal", "method": {"name": "r²SCAN", "program": "dft", "known_error": "In our tests on 21 metals, its reflectance near 633 nm missed the measured one by 4 percentage points in the median, but by 19 to 28 in copper, TiN and AuAl₂, and in an earlier test by 38 in VN."}, "notes": ["The spectrum is that of independent particles, without local fields or spin–orbit coupling. The free electrons' damping isn't calculated, but taken as 0.1 eV. The transitions between bands are smeared by 0.1 eV, and their lifetimes, which would smooth peaks and dips, are left out.", "A reflectance is a flat surface's at normal incidence, and the colour is that of its mirror reflection in daylight. They and ε are means over polarisations. The film is free-standing and has that mean ε, and the sunlight is AM1.5G. The sphere is far smaller than the wavelength, and a value for a range is a mean over photon energy.", "The lowest plasmon is taken as the first energy at which ε₁ rises through zero with an ε₂ under 2, or under 5 if that zero is sharp. The strongest peak of energy loss can lie far higher. Over 8 eV ε₁ often grazes zero, so the plasmon can be many eV wide, and another zero could have counted. Its energy hasn't been tested against measurement."], "values": {"unscreened_plasma_energy_of_free_electrons_eV": 5.66, "polarisation_of_plasmon_and_onset": "none, as they are those of the mean ε", "lowest_plasmon_eV": 11.66, "interband_onset_eV": null, "reflectance_percent": {"450 nm": 60, "550 nm": 66, "633 nm": 66, "650 nm": 66}, "permittivity_at_633_nm": {"ε1": -8.3, "ε2": 34}, "interband_ε2": {"0.5 eV": 97, "0.75 eV": 73, "1 eV": 49, "1.25 eV": 37, "1.5 eV": 35, "2 eV": 33, "3 eV": 17, "5 eV": 18}, "plasmonic_quality_−ε1/ε2_at_633_nm": 0.25, "colour_CIELAB": {"L*": 85, "a*": -1, "b*": 5, "C*": 5}, "sunlight_absorbed_by_an_opaque_piece_percent": 31, "daylight_through_a_10_nm_film_percent": 14, "width_of_hyperbolic_range_eV": 0.0, "absorption_of_a_small_sphere_in_water_um2_per_um3": {"400 to 700 nm": 11, "700 to 1350 nm": 3.4}, "mean_interband_ε2_from_800_to_2500_nm": 54}, "structure": {"cell": {"a": 4.612, "b": 9.822, "c": 13.843}, "sites": [["Nb", "8h", 0, 0.3356, 0], ["Nb", "8i", 0, 0, 0.3364], ["Nb", "16m", 0, 0.1645, 0.1652], ["Ir", "4a", 0, 0, 0]], "relaxed_in": "r²SCAN", "starting_structure": "a calculated one from the Alexandria database"}, "ground_state": {"method": "r²SCAN", "program": "dft", "energy_above_hull_meV_per_atom": 14, "magnetic_order": "none"}, "notes_on_the_results": {"notes": ["The free electrons' plasma energy is 5.66 eV (5.6 along a, 5.6 along b and 5.7 along c). The mean ε₁ first rises through zero at 3.77 eV, but with an ε₂ of 15 that is too damped to count as a plasmon. The lowest zero that is sharp, or has little loss, is the plasmon at 11.66 eV.", "Up to 8 eV, the mean ε₂ of the transitions between bands has a local peak of 19 at 4.5 eV. It is already over 1 at 0.3 eV, the lowest energy that is looked at, so no onset is given. A clear window, in which it stays under 1 just above the plasmon, is looked for only where the plasmon lies under 5 eV.", "At 633 nm, depending on the polarisation, it reflects 65% along a, 68% along b and 66% along c, a contrast of 2 points by the unrounded values.", "The absorption of a small sphere of it in water has no strong, clear peak between 0.5 and 5 eV, but rises to 29 μm² per μm³ by 5 eV. The sphere's plasmon needs ε₁ near −3.5 and a small ε₂.", "From 3.66 eV to 4.28 eV, ε₁ is negative for one polarisation and positive for another. But to count as hyperbolic it has to be larger in size than ε₂ in both, and no such range is 0.05 eV wide. Within that stretch it comes nearest at 3.75 eV, where ε is −0.38 + 16i along a, −1.3 + 15i along b and 1.3 + 14i along c."]}, "run_times": {"this_property": ["r²SCAN single point with independent-particle optics (9 atoms, 375 k-points, 154 bands, k·p interpolation between the k-points): 2.8 min on 4 vCPUs (AMD EPYC)."]}}